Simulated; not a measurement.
{"material": "amorphous Bi₅₅Pb₄₅ oxide", "nominal_atomic_percent": {"Bi": 24.18, "O": 56.04, "Pb": 19.78}, "how_its_cells_were_made": "The learned potential PET-MAD-S 1.6 cooled 6 melts of about 99 atoms (starting temperature 4100 to 4400 K) at 90 to 97 K/ps, with its pressure corrected to DFT's, to 45% of their starting temperature, and then to 300 K in a few ps. VASP, in r²SCAN+rVV10 without spin, then relaxed each glass's atoms and volume at 0 K. Springs kept the hot anions from pairing. So fast a quench leaves more disorder than a real glass has, and the composition may really crystallise or unmix.", "cell": "Number 3 of 6. One cell's values scatter about the glass's.", "atoms_in_the_cell": {"Bi": 24, "O": 56, "Pb": 20}, "structure": {"method": "A learned potential's quench, last relaxed in r²SCAN+rVV10 by our DFT code.", "cubic_cell_side_angstrom": 12.568, "positions_angstrom": {"Bi": [[0.63, 9.53, 4.71], [8.6, 7.88, 8.37], [0.16, 0.76, 5.72], [6.99, 10.09, 5.7], [3.99, 3.35, 4.23], [1.38, 3.5, 0.21], [6.45, 1.07, 6.19], [11.67, 0.83, 11.21], [9.98, 6.17, 5.87], [7.86, 3.5, 3.5], [1.91, 0.81, 2.51], [9.77, 2.73, 6.61], [3.13, 2.02, 8.11], [2.28, 9.04, 11.73], [3.13, 5.47, 9.72], [9.07, 9.86, 1.97], [12.47, 10.74, 1.57], [2.85, 12.33, 11.54], [3.01, 8.4, 7.04], [2.27, 6.81, 3.35], [1.08, 10.94, 8.76], [5.49, 9.28, 1.23], [1.55, 5.27, 6.37], [9.59, 12.49, 4.37]], "O": [[6.18, 3.07, 4.59], [10.08, 1.72, 0.05], [1.29, 1.93, 4.36], [4.6, 4.25, 2.37], [1.22, 0.12, 10.26], [9.13, 11.98, 2.18], [4.85, 6.31, 8.64], [8.86, 4.41, 5.45], [9.05, 1.99, 4.47], [9.57, 8.25, 10.38], [1.92, 4.73, 4.0], [11.37, 9.44, 0.41], [4.33, 0.56, 9.34], [4.37, 1.59, 6.48], [11.72, 2.92, 5.91], [4.88, 3.33, 8.95], [1.56, 10.96, 0.11], [9.62, 0.51, 6.62], [10.51, 8.26, 7.53], [7.24, 2.09, 1.87], [3.6, 7.16, 10.97], [5.78, 11.61, 6.72], [6.7, 8.24, 12.47], [0.98, 5.21, 10.82], [0.91, 11.68, 4.43], [10.21, 4.67, 10.93], [8.21, 7.34, 6.02], [11.04, 11.15, 8.59], [2.88, 6.67, 5.64], [7.69, 11.81, 4.72], [2.51, 1.37, 0.33], [7.21, 1.62, 8.08], [0.06, 2.67, 11.32], [7.76, 9.21, 3.52], [3.19, 10.79, 7.52], [1.82, 0.53, 6.93], [9.6, 6.63, 3.73], [7.39, 6.23, 10.6], [10.76, 1.57, 9.51], [8.43, 10.19, 7.2], [0.96, 8.85, 7.38], [10.75, 9.67, 3.17], [4.51, 7.6, 1.88], [3.85, 1.65, 2.92], [2.01, 6.12, 1.14], [12.15, 4.61, 0.82], [0.1, 9.39, 10.15], [1.97, 6.47, 8.27], [3.15, 4.11, 7.01], [2.73, 10.19, 10.03], [4.19, 9.79, 12.27], [0.98, 9.26, 2.56], [0.59, 2.36, 1.87], [2.69, 9.36, 5.11], [9.33, 5.86, 8.18], [0.29, 7.06, 4.17]], "Pb": [[7.45, 7.04, 3.94], [5.43, 4.71, 7.28], [10.59, 10.28, 6.67], [12.32, 7.55, 8.85], [8.38, 4.51, 9.63], [5.68, 7.84, 10.23], [11.93, 4.03, 9.64], [9.21, 12.57, 8.78], [12.47, 3.72, 3.59], [5.07, 2.44, 1.13], [8.67, 7.15, 12.1], [11.34, 7.43, 2.57], [6.1, 1.86, 9.94], [10.07, 3.91, 0.46], [3.36, 11.84, 5.57], [4.2, 5.87, 0.6], [10.68, 10.12, 10.87], [8.22, 0.63, 0.51], [4.92, 11.04, 8.83], [0.18, 6.54, 12.38]]}}, "density": {"method": "The volume that VASP's r²SCAN+rVV10 gave after the learned potential's quench.", "known_error": "It was 4% from the measured density (root mean square) in 45 oxide glasses and dense films.", "g_per_cm3": 8.41}, "thermal_conductivity": {"method": "Calculated by the harmonic theory of Allen and Feldman, in r²SCAN+rVV10 without spin, by our plane-wave PAW DFT code. That relaxed the cell's atoms again at its volume, to 0.003 eV/Å, and found its force constants by perturbation theory, at 500 eV and Γ. They were interpolated to 4×4×4 wavevectors, with the long-ranged forces of the Born charges. A mode's diffusivity sums its couplings to the others by the heat flux, and we gave that sum's delta function a Gaussian's standard deviation of 0.6 meV, which is four spacings of the lower half of the modes. The modes have Bose–Einstein statistics, and the structure is frozen at every temperature. Anharmonicity, the long free paths of sound waves, any electrons' heat and a film's interfaces are left out.", "known_error": "It usually reads low, and it failed its check on films. For about 55 bulk oxide glasses at room temperature, it gave a median 0.8 of the measured value, and 0.65 to 1.1 for eight in ten. About a quarter of those were measured as diffusivities, which we multiplied by our own heat capacities. For 19 oxide and nitride films the median was 0.8 too, but that range was 0.5 to 1.6, and it predicted the changes between one laboratory's films no better than assuming none. In–Zn and In–Ga–Zn oxides read 0.45 to 0.75, and no oxide of Hf or Zr could be checked. Other temperatures are nearly unchecked, and the cold values can be much lower still, as Si₃N₄'s was at 100 K.", "at_300_k_w_per_m_k": 0.37, "along_x_y_and_z_at_300_k_w_per_m_k": [0.332, 0.419, 0.358], "by_temperature_w_per_m_k": {"100 K": 0.216, "150 K": 0.277, "200 K": 0.32, "250 K": 0.35, "300 K": 0.37, "400 K": 0.393, "500 K": 0.406, "600 K": 0.413}}, "dielectric_response": {"method": "Perturbation theory in r²SCAN+rVV10 by our DFT code, on a shifted 2×2×2 mesh, with the ions' part from the harmonic modes at Γ. One soft mode can dominate that part in a cell.", "known_error": "These weren't themselves checked against measurements. In 356 oxide cells both constants were a median 2% above those of a method in VASP, whose static constant erred by about 25% against measured oxides. That one was 1.6 to 1.8 times too high for five of nine films with much La or Zr, and only 0.4 to 0.6 of the four highest measured constants, those of Nb₂O₅, SrTa₂O₆, LaLuO₃ and a bismuth borate.", "electronic_dielectric_constant": 5.37, "static_dielectric_constant": 22.3, "mean_born_charges_e": {"Bi": 3.8, "O": -2.6, "Pb": 2.73}}, "run_times": ["r²SCAN+rVV10 relaxation, perturbation theory with a field and Allen–Feldman sums in our DFT code (100 atoms): 1,581 s on 16 vCPUs (AMD EPYC)."]}